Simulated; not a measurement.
{"material": "amorphous Hf₆₅Ba₃₅ oxynitride with 31% N", "nominal_atomic_percent": {"Ba": 14.41, "Hf": 26.76, "N": 18.24, "O": 40.59}, "how_its_cells_were_made": "The learned potential PET-MAD-S 1.6 cooled 6 melts of about 99 atoms (starting temperature 4500 K) at 98 to 99 K/ps, with its pressure corrected to DFT's, to 45% of their starting temperature, and then to 300 K in a few ps. VASP, in r²SCAN+rVV10 without spin, then relaxed each glass's atoms and volume at 0 K. Springs kept the hot anions from pairing. So fast a quench leaves more disorder than a real glass has, and the composition may really crystallise or unmix.", "cell": "Number 2 of 6. One cell's values scatter about the glass's.", "atoms_in_the_cell": {"Ba": 15, "Hf": 26, "N": 18, "O": 40}, "structure": {"method": "A learned potential's quench, last relaxed in r²SCAN+rVV10 by our DFT code.", "cubic_cell_side_angstrom": 11.825, "positions_angstrom": {"Ba": [[8.12, 0.91, 1.17], [0.88, 0.11, 4.65], [8.98, 9.6, 3.77], [10.07, 6.37, 1.49], [4.46, 8.76, 4.96], [2.4, 5.44, 5.84], [6.52, 8.0, 0.71], [2.76, 6.39, 0.17], [4.35, 8.21, 8.93], [9.97, 3.74, 11.05], [6.71, 11.5, 6.58], [9.7, 4.84, 6.76], [0.81, 2.54, 7.35], [1.21, 3.87, 2.92], [5.54, 0.47, 10.49]], "Hf": [[9.1, 10.39, 10.7], [5.31, 3.53, 0.59], [4.33, 4.36, 8.82], [9.63, 7.45, 9.75], [2.89, 11.39, 8.15], [0.78, 0.19, 10.4], [3.72, 2.13, 5.37], [0.64, 8.68, 6.02], [9.77, 0.93, 8.96], [2.61, 1.08, 1.6], [11.57, 9.72, 1.09], [7.8, 8.04, 7.24], [2.93, 9.99, 0.2], [11.3, 1.17, 1.15], [1.24, 7.65, 3.11], [0.82, 5.83, 9.12], [5.09, 0.19, 2.89], [5.63, 4.72, 6.25], [7.1, 5.37, 9.91], [9.73, 3.03, 3.67], [7.74, 6.03, 4.11], [4.8, 5.48, 3.26], [10.07, 10.13, 7.45], [2.43, 2.78, 10.75], [6.48, 2.85, 3.76], [0.86, 9.16, 9.06]], "N": [[3.23, 2.9, 0.89], [5.76, 6.37, 4.79], [8.73, 9.26, 8.99], [4.06, 11.46, 1.04], [11.36, 11.25, 8.83], [4.61, 3.87, 4.42], [0.66, 2.06, 11.5], [11.22, 8.26, 7.91], [2.02, 9.5, 7.41], [2.27, 4.53, 9.68], [8.35, 6.44, 8.52], [10.22, 2.76, 1.71], [2.29, 1.2, 9.39], [4.24, 3.26, 7.1], [10.61, 9.01, 11.28], [2.17, 10.42, 10.15], [3.3, 0.86, 3.5], [5.91, 1.98, 1.91]], "O": [[4.77, 11.13, 8.42], [1.79, 9.24, 4.4], [7.15, 3.83, 11.29], [5.99, 8.68, 7.07], [11.04, 5.92, 10.25], [10.46, 11.2, 1.92], [1.1, 11.33, 0.63], [11.04, 2.56, 4.98], [0.41, 5.13, 7.38], [1.69, 8.83, 1.34], [7.7, 10.25, 0.18], [3.09, 6.66, 3.34], [6.0, 10.43, 3.7], [4.63, 3.04, 10.45], [9.21, 0.21, 7.25], [8.5, 9.65, 6.24], [6.41, 4.38, 8.26], [4.85, 5.38, 1.18], [10.38, 0.37, 11.13], [11.16, 8.49, 2.59], [4.3, 5.95, 7.46], [10.24, 2.79, 8.72], [9.53, 5.01, 3.79], [7.37, 4.05, 5.38], [0.83, 1.39, 2.54], [6.74, 4.66, 2.77], [0.54, 6.99, 4.91], [8.21, 1.78, 3.68], [8.37, 6.61, 11.17], [1.81, 7.48, 9.64], [8.51, 6.97, 5.69], [4.2, 8.59, 11.6], [1.98, 3.04, 5.16], [8.11, 0.39, 9.92], [5.62, 1.28, 4.77], [11.13, 10.06, 5.66], [2.73, 0.62, 6.47], [5.3, 6.0, 10.14], [0.74, 6.13, 1.88], [8.04, 7.42, 2.75]]}}, "density": {"method": "The volume that VASP's r²SCAN+rVV10 gave after the learned potential's quench.", "known_error": "It was 4% from the measured density (root mean square) in 45 oxide glasses and dense films.", "g_per_cm3": 7.63}, "thermal_conductivity": {"method": "Calculated by the harmonic theory of Allen and Feldman, in r²SCAN+rVV10 without spin, by our plane-wave PAW DFT code. That relaxed the cell's atoms again at its volume, to 0.003 eV/Å, and found its force constants by perturbation theory, at 500 eV and Γ. They were interpolated to 4×4×4 wavevectors, with the long-ranged forces of the Born charges. A mode's diffusivity sums its couplings to the others by the heat flux, and we gave that sum's delta function a Gaussian's standard deviation of 0.88 meV, which is four spacings of the lower half of the modes. The modes have Bose–Einstein statistics, and the structure is frozen at every temperature. Anharmonicity, the long free paths of sound waves, any electrons' heat and a film's interfaces are left out.", "known_error": "It usually reads low, and it failed its check on films. For about 55 bulk oxide glasses at room temperature, it gave a median 0.8 of the measured value, and 0.65 to 1.1 for eight in ten. About a quarter of those were measured as diffusivities, which we multiplied by our own heat capacities. For 19 oxide and nitride films the median was 0.8 too, but that range was 0.5 to 1.6, and it predicted the changes between one laboratory's films no better than assuming none. In–Zn and In–Ga–Zn oxides read 0.45 to 0.75, and no oxide of Hf or Zr could be checked. Other temperatures are nearly unchecked, and the cold values can be much lower still, as Si₃N₄'s was at 100 K.", "cautions": ["Some of these results are doubtful; see the notes after them."], "at_300_k_w_per_m_k": 0.534, "along_x_y_and_z_at_300_k_w_per_m_k": [0.517, 0.502, 0.583], "by_temperature_w_per_m_k": {"100 K": 0.315, "150 K": 0.397, "200 K": 0.459, "250 K": 0.503, "300 K": 0.534, "400 K": 0.572, "500 K": 0.594, "600 K": 0.606}, "notes_on_the_results": {"cautions": ["In this cell, some interpolated modes away from Γ are imaginary, and are left out."]}}, "dielectric_response": {"method": "Perturbation theory in r²SCAN+rVV10 by our DFT code, on a shifted 2×2×2 mesh, with the ions' part from the harmonic modes at Γ. One soft mode can dominate that part in a cell.", "known_error": "These weren't themselves checked against measurements. In 356 oxide cells both constants were a median 2% above those of a method in VASP, whose static constant erred by about 25% against measured oxides. That one was 1.6 to 1.8 times too high for five of nine films with much La or Zr, and only 0.4 to 0.6 of the four highest measured constants, those of Nb₂O₅, SrTa₂O₆, LaLuO₃ and a bismuth borate.", "electronic_dielectric_constant": 4.44, "static_dielectric_constant": 18.5, "mean_born_charges_e": {"Ba": 2.83, "Hf": 4.17, "N": -2.91, "O": -2.46}}, "run_times": ["r²SCAN+rVV10 relaxation, perturbation theory with a field and Allen–Feldman sums in our DFT code (99 atoms): 1,093 s on 16 vCPUs (AMD EPYC)."]}